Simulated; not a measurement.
{"property": "migration barrier of a dopant or an impurity", "host": "BN", "host_structure": "zinc-blende", "guest": "Br", "defect": "interstitial Br", "charge": -1, "unpaired_electrons": 0, "choice_of_charge": "A rough first look in r²SCAN tried the charges +1 and −1. This one was taken as the lowest of those over part of the gap. It needn't be the stable one at a given Fermi level.", "definition": "The highest point of the lowest path that was found on which the guest can travel without end in at least one direction, counted from the defect's lowest form (a form is a relaxed local minimum), at a fixed charge and spin. As for diffusion in equilibrium, the path needn't pass through that form, though a guest that starts there has to get out of it first. The guest may take a host atom's site while that atom stays beside it (within 3.3 Å for the lowest form, unless the path has a lower one, and about 4.7 Å on the way, or 0.3 Å more in the larger cell). It leaves out the energy to form the defect, and any trapping at others.", "method": "Plane-wave PAW DFT in our DFT code, on the host's r²SCAN lattice, with the supercell fixed and all atoms free. Forms were relaxed from many starts and joined by climbing-image elastic bands, in r²SCAN at 420 eV, in 128 sites with one mean-value k-point. The search then went on from its low forms and hops in 432 sites with the Γ point. In all it took 248 relaxations and 272 bands in r²SCAN. r²SCAN's barrier is from single points on the deciding structures, at 520 eV with one mean-value k-point. HSE06's adds to each of those the change from r²SCAN to HSE06 in the 128-site cell, where both relaxed the forms and the bands. HSE06 had no search of its own. The barrier has no spin polarisation. Single points at 420 eV, with the searches' k-points, then tested the lowest form and the highest saddle against r²SCAN's triplet and, if that lay under 2.5 eV above, against a start with opposite spins. Warnings about magnetism can come from those. A charged cell has a uniform background, and no correction, which would nearly cancel in a barrier. There is no zero-point, thermal, spin–orbit or added dispersion term.", "known_errors": "Against measured barriers of interstitials, r²SCAN missed 13 in covalent semiconductors, mostly silicon, by 0.11 eV on average (at worst 0.75 too low); 5 of H, Li and He in TiO₂, SnO₂ and In₂O₃ by 0.42 eV on average (at worst 1.15 too low); and 10 loosely measured ones, most in nitrides, by 0.43 eV on average (at worst 1.15 too low). HSE06 did about as well. None was of a halogen or in HfO₂, ZrO₂ or Al₂O₃, and a measured barrier can include trapping or be along a harder direction. The search can miss a lower form or path. A second one, with other random starts and twice the effort, moved 3 of 97 barriers by over 0.1 eV. VASP, on the same structures, came within 0.02 eV of 18 r²SCAN barriers of closed-shell defects in hosts with a gap, on average, and 0.11 at worst.", "migration_barrier_eV": {"r2SCAN": 4.2, "HSE06": 4.22}, "r2SCAN_barrier_is_for_travel": "in all three dimensions, to within about 0.05 eV", "directions": {"about": "These are r²SCAN's as relaxed, and those by extent count from form A. Directions and planes are in the conventional cell, and stand for their equivalents, which together may span more dimensions than one path does. All but the lowest had a lighter search, and so are upper bounds.", "r2SCAN_barriers_by_extent_of_travel_eV": {"in all three dimensions": 4.09}, "if_it_never_rests_on_a_host_site": {"r2SCAN_barrier_eV": 2.99, "from_a_form_whose_r2SCAN_energy_is_eV": 1.79, "which_is": "Br 0.8 Å from a site of N, with a displaced N atom 2.2 Å from it. Nearest to the guest are 3 B at 1.80 to 1.93 Å and 3 N at 2.16 to 2.24 Å."}}, "path": {"about": "Structures and energies here are r²SCAN's as relaxed, before the final single points, and energies count from form A. A letter stands for all of a form's copies by symmetry, and a hop may be taken either way. Up to five of the lowest forms are listed, with those on the path. Other atoms than those named may lie well off their sites.", "forms": {"A": {"r2SCAN_energy_eV": 0.0, "is": "Br on a site of N, with a displaced N atom 2.6 Å from it. Nearest to the guest are 3 B at 1.89 to 1.93 Å and 2 N at 2.25 to 2.29 Å."}, "B": {"r2SCAN_energy_eV": 0.05, "is": "Br on a site of N, with a displaced N atom 2.6 Å from it. Nearest to the guest are 3 B at 1.90 to 1.94 Å, 1 B at 2.25 Å and 1 N at 2.34 Å."}, "C": {"r2SCAN_energy_eV": 0.07, "is": "Br on a site of N, with a displaced N atom 2.6 Å from it. Nearest to the guest are 3 B at 1.91 to 1.93 Å, 1 B at 2.26 Å and 1 N at 2.34 Å."}, "D": {"r2SCAN_energy_eV": 0.26, "is": "Br on a site of N, with a displaced N atom 2.7 Å from it. Nearest to the guest are 3 B at 1.90 to 1.95 Å and 1 B at 2.28 Å."}, "E": {"r2SCAN_energy_eV": 0.34, "is": "Br on a site of N, with a displaced N atom 2.6 Å from it. Nearest to the guest are 4 B at 1.96 to 1.98 Å and 1 N at 2.33 Å."}, "F": {"r2SCAN_energy_eV": 0.42, "is": "Br on a site of N, with a displaced N atom 2.1 Å from it. Nearest to the guest are 4 B at 1.96 to 1.97 Å and 1 N at 2.13 Å."}, "G": {"r2SCAN_energy_eV": 1.67, "is": "Br on a site of N, with a displaced N atom 3.1 Å from it. Nearest to the guest are 3 B at 1.85 to 1.91 Å, 1 B at 2.23 Å and 1 N at 2.30 Å."}, "H": {"r2SCAN_energy_eV": 1.88, "is": "Br on a site of N, with a displaced N atom 3.2 Å from it. Nearest to the guest are 3 B at 1.84 to 1.90 Å, 1 B at 2.24 Å and 1 N at 2.30 Å."}, "I": {"r2SCAN_energy_eV": 2.79, "is": "Br 0.3 Å from a site of N, with a displaced N atom 2.0 Å from it. Nearest to the guest are 2 B at 1.74 to 1.87 Å, 1 N at 2.00 Å and 2 B at 2.08 to 2.09 Å."}, "J": {"r2SCAN_energy_eV": 3.03, "is": "Br 1.0 Å from a site of N. Nearest to the guest are 1 N at 1.70 Å, 2 B at 1.79 Å and 1 B at 2.03 Å."}, "K": {"r2SCAN_energy_eV": 3.25, "is": "Br between the sites. Nearest to the guest are 3 B at 1.81 Å and 3 N at 2.00 Å."}}, "hops": [{"hop": 1, "between": ["A", "F"], "largest_moves": "B by 1.0 Å and N by 1.0 Å", "r2SCAN_energies_along_it_eV": [0.0, 0.64, 2.11, 1.1, 0.42]}, {"hop": 2, "between": ["A", "C"], "largest_moves": "B by 1.0 Å", "r2SCAN_energies_along_it_eV": [0.0, 0.27, 0.68, 0.4, 0.07]}, {"hop": 3, "between": ["B", "C"], "largest_moves": "B by 0.5 Å and B by 0.4 Å", "r2SCAN_energies_along_it_eV": [0.05, 0.15, 0.17, 0.15, 0.07]}, {"hop": 4, "between": ["B", "G"], "largest_moves": "N by 0.9 Å and N by 0.9 Å", "r2SCAN_energies_along_it_eV": [0.05, 0.11, 0.38, 1.74, 2.36, 1.67]}, {"hop": 5, "between": ["H", "G"], "largest_moves": "B by 0.5 Å, B by 0.5 Å, B by 0.4 Å and B by 0.4 Å", "r2SCAN_energies_along_it_eV": [1.88, 2.01, 2.1, 1.97, 1.67]}, {"hop": 6, "between": ["H", "I"], "largest_moves": "N by 0.9 Å", "r2SCAN_energies_along_it_eV": [1.88, 2.02, 2.25, 3.86, 2.79]}, {"hop": 7, "between": ["J", "I"], "largest_moves": "N by 1.0 Å and Br by 0.8 Å", "r2SCAN_energies_along_it_eV": [3.03, 3.39, 4.2, 3.32, 2.85, 2.79], "is_the_highest": true}, {"hop": 8, "between": ["K", "J"], "largest_moves": "B by 0.8 Å and Br by 0.5 Å", "r2SCAN_energies_along_it_eV": [3.25, 4.06, 3.26, 3.04, 3.03]}], "a_sequence_of_hops_that_repeats": [1, 1, 2, 3, 4, 5, 6, 7, 8, 8, 7, 6, 5, 4, 3, 2], "at_the_highest_saddle": "Nearest to the guest are 2 B at 1.76 to 1.78 Å and 1 N at 1.96 Å."}, "r2SCAN_as_relaxed_by_sites_in_the_supercell_eV": {"128": 4.31, "432": 4.09, "128, for the larger cell's form and saddle": 4.32}, "structures": {"about": "The cells are the host's r²SCAN ones. The atoms are those within 4.5 Å of the guest, in Å from it, as r²SCAN relaxed them. The saddle needn't lie beside the lowest form.", "space_group": "F-43m (216)", "conventional_cell_ang": [[3.61, 0.0, 0.0], [0.0, 3.61, 0.0], [0.0, 0.0, 3.61]], "supercell_ang": [[0.0, 10.829, 10.829], [10.829, 0.0, 10.829], [10.829, 10.829, 0.0]], "lowest_form": ["Br 0.00 0.00 0.00", "B 0.90 1.18 1.18", "B -1.19 1.17 -0.93", "B -1.21 -0.93 1.19", "N -0.62 -1.52 -1.54", "N 1.55 -1.57 0.62", "B 0.71 -1.80 -1.61", "N 1.78 0.20 -1.86", "N 1.70 1.96 0.12", "N 1.63 -1.95 -0.63", "N -0.15 1.96 -1.74", "N 1.71 0.20 2.05", "N -0.23 -1.72 2.06", "N -2.07 -1.72 0.21", "N -2.07 0.21 -1.74", "N -0.13 1.97 1.96", "N -1.98 0.13 1.96", "N -1.98 1.97 0.11", "B 2.57 0.98 -0.86", "B -1.17 -2.57 -0.74", "B 2.58 -0.74 1.14", "B 0.81 1.00 -2.64", "B 0.71 -2.59 1.19", "B -1.16 -0.75 -2.61", "B 0.77 2.83 -0.80", "B 0.75 -0.76 2.88", "B -2.90 -0.76 -0.78", "B -1.04 2.85 1.01", "B -1.04 1.03 2.84", "B -2.87 1.03 1.02", "N 3.45 0.09 0.10", "N -0.14 -3.46 0.12", "N -0.14 0.10 -3.51", "N -0.13 3.73 0.11", "N -0.15 0.14 3.75", "N -3.77 0.14 0.12", "B 2.63 -0.76 -2.67", "B 2.60 2.84 1.00", "B 2.70 -2.74 -1.03", "B -1.03 2.85 -2.63", "B 2.60 1.06 2.88", "B 1.04 -2.74 -2.78", "B -1.08 -2.62 2.90", "B -2.91 -2.62 1.06", "B -2.90 1.06 -2.63", "B 0.77 2.86 2.85", "B -2.88 -0.78 2.86", "B -2.87 2.86 -0.80", "N 3.50 1.94 -1.71", "N 3.58 -1.72 -1.81", "N 3.52 -1.68 1.97", "N -1.98 -3.51 -1.69", "N 1.66 -3.53 1.97", "N 1.68 1.95 -3.55", "N -1.98 -1.68 -3.54", "N 1.80 -1.70 -3.65", "N 3.49 1.93 1.92", "N 1.67 -1.68 3.74", "N 1.68 3.73 -1.70", "N -3.76 -1.68 -1.69", "N -1.96 -3.51 1.94", "N -1.95 1.93 -3.52"], "highest_saddle": ["Br 0.00 0.00 0.00", "B -1.12 -1.30 0.42", "B 1.31 1.14 0.41", "N 0.34 0.19 -1.92", "N -1.92 -0.16 1.19", "B -0.78 0.80 1.98", "N 0.18 1.93 1.19", "B -0.87 0.95 -1.89", "N 0.02 -2.03 1.19", "N 2.04 0.01 1.19", "B 1.09 -1.01 -1.88", "B 0.97 -0.95 2.01", "N -1.72 1.75 -0.72", "N 1.87 -1.84 -0.71", "N -1.79 -1.95 -0.72", "N 1.95 1.80 -0.74", "B -2.65 0.81 0.19", "B -0.79 2.69 0.19", "N 0.09 -0.07 2.92", "B 0.96 -2.79 0.20", "B 2.82 -0.94 0.19", "N -1.82 -0.06 -2.60", "N 0.08 -1.97 -2.60", "B -2.66 -0.96 -1.64", "N -0.01 2.01 -2.63", "B 0.95 2.71 -1.67", "B -0.81 -2.81 -1.64", "B 2.86 0.81 -1.67", "N 2.16 -0.16 -2.63", "B 0.89 0.73 -3.23", "B -2.73 -1.01 2.07", "B 1.03 2.75 2.06", "N -3.55 -0.07 -0.72", "B -0.85 -2.86 2.07", "B 2.88 0.87 2.06", "N 0.09 3.59 -0.71", "B -0.84 -0.99 -3.46", "N 0.08 -3.69 -0.72", "N -1.72 1.74 2.89", "N 3.73 -0.06 -0.71", "N -1.75 -1.90 2.94", "B -2.69 -2.84 0.19", "B 2.85 2.70 0.18", "N 1.92 1.77 2.93", "N 1.89 -1.87 2.90", "B -0.83 -0.97 3.81", "B 1.00 0.85 3.81", "B -2.63 2.67 -1.62", "N -3.53 1.74 1.09", "N -1.72 3.56 1.09", "N -3.58 -1.91 1.11", "B -2.61 2.64 1.99", "N 1.93 3.60 1.10", "N -1.75 -3.72 1.11", "B 2.80 -2.77 -1.62", "N 1.89 -3.68 1.09", "N 3.74 1.77 1.10", "N 3.70 -1.86 1.09", "N 0.07 -0.08 -4.33", "B 2.79 -2.76 1.99", "B -2.67 0.85 -3.46"]}, "warnings_in_any_run_including_those_set_aside": {"cutoff_below_recommended": "The cutoff of 420 eV is below the recommended 500 eV.", "neb_end_point": "The last end point is at least 0.063 eV higher than another geometry on the same side of the energy maximum, so the barrier from this end point is underestimated.", "lost_moment": "An atom or the cell lost its initial magnetic moment."}, "run_times": ["a first look at one charge, with several r²SCAN relaxations side by side, in our DFT code (129 atoms): 95 s on 16 vCPUs (AMD EPYC).", "a stretch of the search, which is many r²SCAN relaxations and elastic bands, in our DFT code, 6 runs (129 to 433 atoms): 1,296 to 6,803 s each on 16 vCPUs (AMD EPYC).", "r²SCAN single point, in our DFT code, 2 runs (129 atoms): 14 s each on 16 vCPUs (AMD EPYC).", "r²SCAN single point, at the higher cutoff and on the finer mesh, in our DFT code, 6 runs (433 atoms): 40 to 70 s each on 16 vCPUs (AMD EPYC).", "relaxations in r²SCAN and then in HSE06, in our DFT code, 3 runs (129 atoms): 61 to 103 s each on 16 vCPUs (AMD EPYC).", "elastic bands in r²SCAN and then in HSE06, with their ends' relaxations, in our DFT code, 3 runs (129 atoms): 196 to 341 s each on 16 vCPUs (AMD EPYC).", "HSE06 single point, in our DFT code (129 atoms): 37 s on 16 vCPUs (AMD EPYC).", "r²SCAN single points that test a closed shell against spin-polarised states, in our DFT code (433 atoms): 225 s on 16 vCPUs (AMD EPYC).", "r²SCAN and HSE06 single points that test a closed shell against spin-polarised states, in our DFT code, 2 runs (129 atoms): 128 s each on 16 vCPUs (AMD EPYC)."]}